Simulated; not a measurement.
{"property": "capture of carriers at a defect's level", "host": "Hf₀.₅Zr₀.₅O₂ in hafnia's polar orthorhombic form, with Hf and Zr in alternate (001) planes", "formula": "HfZrO4", "space_group": "Pc", "defect": "F on a site of O next to Y on a site of Hf", "symbol": "F_O–Y_Hf", "level": "(-1/-2)", "lies_on": "site 1 of O's 4 kinds (1 Hf and 2 Zr at a mean 2.11 Å in the crystal)", "series": ["Capture at the levels of F_O–Y_Hf in Hf₀.₅Zr₀.₅O₂ in hafnia's polar orthorhombic form, with Hf and Zr in alternate (001) planes", "Capture at the (-1/-2) level of F_O in Hf₀.₅Zr₀.₅O₂ in hafnia's polar orthorhombic form, with Hf and Zr in alternate (001) planes, alone and with a neighbouring defect", "Capture at the (-1/-2) level of Y_Hf in Hf₀.₅Zr₀.₅O₂ in hafnia's polar orthorhombic form, with Hf and Zr in alternate (001) planes, alone and with a neighbouring defect"], "method": "Every value is calculated by DFT, and not measured, in our plane-wave PAW DFT code. Each is under its method's name: the screened hybrid HSE06; DD-r²SCAN, which is r²SCAN with a share of 1/ε∞ = 0.205 of unscreened exact exchange; the middle-range hybrid HISS; or plain r²SCAN, whose gap is too narrow. The cell has 144 sites, on r²SCAN's lattice, with one mean-value k-point and smooth cutoffs centred on 510 eV (HSE06 and HISS) and 570 eV (DD-r²SCAN and r²SCAN). Each charge's start came from a search of many sites, shapes and spins in r²SCAN and HSE06, on an earlier build. HSE06 relaxed those starts. To find two states that a downhill path joins, one charge's structure is then given the other charge and relaxed. Each method relaxed both states at those spins, and followed each along the line through the minima, with closed shells kept unpolarised. Lower electronic states were searched for at both minima's structures, and not at the other points. The points take a looser SCF tolerance than the default, which moved a test's energy by under 0.2 meV. Where the carrier leaves its orbital on the defect, the difference of the two curves is extended as a straight line. Levels have Kumagai and Oba's correction (Phys. Rev. B 89, 195205), and count from that method's own band edges. The ions beyond the cell are added, as a second vibration that a point charge displaces, to the relaxation energies, Huang–Rhys factors, light, barriers and cross-sections. Cross-sections follow Alkauskas, Yan and Van de Walle (Phys. Rev. B 90, 075202), on each method's anharmonic curves. All take HSE06's electron–phonon coupling with the bands within 26 meV of the edge, uncorrected for the cell's charge, and a point charge's Sommerfeld factor at HSE06's harmonic mean mass. That analysis is by our own code. There is no spin–orbit coupling, dispersion term, vibrational entropy or narrowing of the gap by vibrations.", "lab_check": {"result": "This kind missed most of the marks that were set before it was compared with measurements. Only its levels passed. The figures are HSE06's, mostly for Si, Ge and GaN, and no gate oxide or silicon nitride was checked.", "levels": "Passed in HSE06 and DD-r²SCAN, and missed in the other two. 55 of 57 were found, and missed by 0.13 eV on average (10% of the gap), and by up to 0.67. DD-r²SCAN's missed by 0.13, HISS's by 0.18 and r²SCAN's by 0.28. Differences within a host missed by 0.14 eV, which is 90% of their mean size, though those over 0.2 eV had the right sign in 93% of pairs. The only three in oxides (Ga₂O₃ and ZnO) were all about 0.4 eV too shallow (34 to 71% of their depth). HSE06's gaps of GaN and AlN are 8% too narrow, and the other hybrids' 5 to 16% too wide. Oxides' gaps may be further off.", "relaxation_energies": "Missed. 20 were too large by 0.17 eV on average (53% of the measured mean), as an offset and not a factor, and the other hybrids' were larger still. In GaN about 0.07 eV of that comes from how the measured ones are defined. Changes within a host were good to 28%, and those over 0.1 eV had the right sign in 96% of pairs. Ten phonon energies were 37% too low, largely as they leave out the ions beyond the cell.", "light": "Missed. All 16 energies were too low, by 0.45 eV on average (17%; DD-r²SCAN's missed by 12% and HISS's by 11%) and by up to 1.3 in ZnO, though changes over 0.2 eV within a host all had the right sign. Ten widths in GaN were within 11% on average, but their order was unreliable.", "cross_sections": "Missed badly. 30 of 44 got a value. The 16 that release under three times their relaxation energy were off by a median factor of 10, and by up to 10⁵. The other 14 were off by a median factor of about 6,000, and by up to 10¹⁰ or more, nearly all too low, as were all 7 at attractive centres.", "barriers": "Missed. The cross-sections' own had a value for only 11, which missed by 0.02 eV on average, or as much as their size. Of the 16 classical barriers on the curves, 8 were under 0.1 eV, and the rest were 0.12 to 2.3 eV. So a high barrier or a small cross-section here doesn't show that the real capture is slow."}, "known_error": "A random sample, of 69 levels of 25 defects, was repeated in HSE06 in a cell about twice as large, at one k-point. In gaps over 2 eV the levels moved by 0.3% of the gap on average, the relaxation energies by 1.5% of their mean and the barriers by 5% of theirs. In narrower gaps those were 1.3%, 7% and 27%, the last mostly in a few cases. Cross-sections typically moved under twofold, but at worst by over 10⁵ (in Ge). By the later, fuller set of those repeats, about one in nine distances between the minima, and one in seven Huang–Rhys factors, moved by 10% or more. Searching 26 crossings in all coordinates changed their barriers by about 20% of their mean, and lowered 5 by over 0.1 eV. In a small cell, VASP's HSE06 repeated 172 sums of the two relaxation energies to 0.3% of their mean in the wider gaps, and to 0.5% in the narrower. In one more it ended in another electronic state, and was 55% higher. A barrier that rests on an extended curve is rough. Searching 61 defects again, with three times the random moves, found a lower state at 7 of their 183 stable charges (4%).", "definitions": "Q is the mass-weighted distance along the straight line from the higher charge's minimum (x = 0) to the lower's (x = 1). A charge's relaxation energy is its energy at the other's structure above its own minimum. Its phonon energy is from the cell's curvature along Q about that minimum, and its Huang–Rhys factor counts the phonons in its relaxation. A barrier on the curves is the least classical energy at which the two states meet, with the carrier at its band's edge. Tunnelling or a crossing off the line can make a real activation energy far lower, and a repulsive centre's field adds to it. Marcus's is (released − λ)²/4λ, for the mean relaxation energy λ, where the two are within twofold. A capture is inverted if it releases more than the final charge's relaxation energy. Light's energies are vertical ones, between the level and that band's edge. They're given where they lie in the gap and both charges keep the carrier on the defect, and don't show that it glows. A width is at half height, for a Gaussian. It takes one vibration along the line for all those in the cell, and so is narrower than they would give wherever soft and stiff ones both take part. A cross-section is for direct capture by many phonons alone, into one final structure, and is the coefficient over √(3kT/m), with the density-of-states mass. It leaves out capture through excited or hydrogen-like states, other vibrations, Auger capture and light, so a real one can be far larger. The carrier is taken to be in its band, though many oxides trap holes by themselves. A host's atom between the sites, with an empty site beside it, has sometimes just swung aside by about 1 Å, with its bonds whole. A small v is a vacancy.", "notes_with_values_in_HSE06_unless_they_name_another_method": ["In this host HSE06 traps a hole with no defect, about 0.35 eV from its band's edge. So a defect binds one only by as much as its level is deeper than that.", "Some of these results are doubtful; see the notes after them."], "band_gap_eV": {"HSE06": 5.62, "DD-r²SCAN": 6.33, "HISS": 6.49, "r²SCAN": 4.47}, "level_above_valence_band_eV": {"HSE06": 5.36, "DD-r²SCAN": 5.82, "HISS": 6.18, "r²SCAN": 4.5}, "distance_between_the_minima_u½Å": {"HSE06": 3.46, "DD-r²SCAN": 3.47, "HISS": 3.56, "r²SCAN": 3.87}, "longest_move_of_an_atom_Å": {"HSE06": 0.32, "DD-r²SCAN": 0.31, "HISS": 0.29, "r²SCAN": 0.38}, "part_of_each_relaxation_energy_from_ions_beyond_the_cell_eV": 0.29, "states": [{"charge": -1, "net_spin_μB": 1, "structure_in_HSE06": "One F lies on a 3-fold site of O, with 2 Zr at 2.17 to 2.23 Å, 1 Y at 2.32 Å and 4 O at 2.55 to 2.69 Å. One Y lies on a 7-fold site of Hf, with 7 O at 2.15 to 3.00 Å and 1 F at 2.32 Å. Those two atoms are 2.32 Å apart.", "relaxation_energy_eV": {"HSE06": 1.1, "DD-r²SCAN": 1.13, "HISS": 1.16, "r²SCAN": 1.06}, "phonon_energy_meV": {"HSE06": 23, "DD-r²SCAN": 23, "HISS": 23, "r²SCAN": 21}, "Huang_Rhys_factor": {"HSE06": 39.0, "DD-r²SCAN": 40.0, "HISS": 41.0, "r²SCAN": 40.0}}, {"charge": -2, "net_spin_μB": 0, "structure_in_HSE06": "One F lies on a 3-fold site of O, with 2 Zr at 2.19 to 2.20 Å, 1 Y at 2.34 Å and 4 O at 2.51 to 2.66 Å. One Y lies on a 7-fold site of Hf, with 7 O at 2.15 to 2.59 Å and 1 F at 2.34 Å. Those two atoms are 2.34 Å apart.", "relaxation_is_a_rough_one_from_an_extended_curve_in": "HSE06 and DD-r²SCAN", "relaxation_energy_eV": {"HSE06": 0.88, "DD-r²SCAN": 0.97, "HISS": 1.09, "r²SCAN": 0.56}, "phonon_energy_meV": {"HSE06": 27, "DD-r²SCAN": 28, "HISS": 31, "r²SCAN": 25}, "Huang_Rhys_factor": {"HSE06": 25.0, "DD-r²SCAN": 28.0, "HISS": 30.0, "r²SCAN": 15.0}}], "electron_capture": {"reaction": "F_O–Y_Hf(-1) + e⁻ → F_O–Y_Hf(-2)", "centre": "repulsive", "energy_released_eV": {"HSE06": 0.26, "DD-r²SCAN": 0.51, "HISS": 0.32, "r²SCAN": -0.03}, "barrier_on_the_curves_eV": {"DD-r²SCAN": 0.07}, "Marcus's_barrier_eV": {"HSE06": 0.14, "DD-r²SCAN": 0.07, "HISS": 0.15, "r²SCAN": 0.22}, "absorbed_light_that_frees_the_carrier_eV": {"HSE06": 1.36, "DD-r²SCAN": 1.64, "HISS": 1.48, "r²SCAN": 1.03}, "direct_multiphonon_cross_section_at_300_K_cm²": {"HSE06": 1.2e-18, "DD-r²SCAN": 2.3e-17, "HISS": 2.9e-19, "r²SCAN": 5.3e-21}, "its_range_among_the_hybrids_in_decades": 1.9, "in_HSE06": {"coupling_eV_per_u½Å": 0.023, "coupling_taken_at": "F_O–Y_Hf(-2)", "Sommerfeld_factor_at_300_K": 0.015, "coefficient_at_300_K_cm³_per_s": 1e-11, "cross_section_cm²": {"150 K": 2.2e-20, "450 K": 7e-18}, "its_activation_energy_near_300_K_eV": 0.13}}, "hole_capture": {"reaction": "F_O–Y_Hf(-2) + h⁺ → F_O–Y_Hf(-1)", "centre": "attractive", "energy_released_eV": {"HSE06": 5.36, "DD-r²SCAN": 5.82, "HISS": 6.18, "r²SCAN": 4.5}, "barrier_on_the_curves_eV": {"HSE06": "over 2.5", "DD-r²SCAN": "over 2.5", "HISS": "over 2.5", "r²SCAN": "over 2.5"}, "Marcus's_barrier_eV": {"HSE06": "over 2.5", "DD-r²SCAN": "over 2.5", "HISS": "over 2.5", "r²SCAN": "over 2.5"}, "emitted_light_eV": {"HSE06": 4.26, "DD-r²SCAN": 4.69, "HISS": 5.02, "r²SCAN": 3.44}, "its_width_at_0_K_eV": {"HSE06": 0.5, "DD-r²SCAN": 0.5, "HISS": 0.51, "r²SCAN": 0.47}, "doubts_on_the_cross_section": "In HSE06 the capture releases over three times its relaxation energy, where one vibration gives far too little, and other routes usually take over. An attractive centre often captures much faster through its hydrogen-like states.", "direct_multiphonon_cross_section_at_300_K_cm²": {"HSE06": "under 1e-24", "DD-r²SCAN": "under 1e-24", "HISS": "under 1e-24", "r²SCAN": "under 1e-24"}, "in_HSE06": {"coupling_eV_per_u½Å": 0.016, "coupling_taken_at": "F_O–Y_Hf(-2)", "Sommerfeld_factor_at_300_K": 18.0}}, "agreement_between_methods": {"the_level_lies": {"in the gap's upper half": "HSE06, DD-r²SCAN and HISS", "outside the gap": "r²SCAN"}, "the_lower_barrier_on_the_curves_is": {"the electron's": "HSE06, DD-r²SCAN, HISS and r²SCAN"}, "the_electron's_capture_is": {"not inverted": "HSE06, DD-r²SCAN, HISS and r²SCAN"}, "the_hole's_capture_is": {"inverted": "HSE06, DD-r²SCAN, HISS and r²SCAN"}, "range_of_λ_among_the_hybrids_as_percent_of_its_mean": 12}, "atoms_in_HSE06": {"orbital_that_takes_the_carrier": "By Löwdin's projections at x = 0.5 and one k-point, which can make like atoms differ, it has 36% on Zr1 (mostly d), 19% on Hf1 (mostly d) and 16% on Zr4 (mostly d), and 25% on the half of the atoms that is furthest from the defect.", "bonds_and_near_distances_that_change_most_Å_from_-1_to_-2": ["O7–Y1 2.999 → 2.587", "O10–Zr1 2.398 → 2.577", "Zr3–O2 2.234 → 2.346", "Hf1–O12 2.144 → 2.234", "O11–Zr3 2.140 → 2.229", "O4–Y1 2.264 → 2.330"], "columns": "atom | place at x = 0, in Å from the defect's middle | move to x = 1, in Å | moments at x = 0 and 1, in μB | Bader charges likewise", "nearest_atoms": ["F1 | 0.30 0.51 1.00 | 0.04 0.02 0.07 | 0.01 0.00 | -0.83 -0.83", "Y1 | -0.30 -0.51 -1.00 | -0.05 0.06 0.05 | 0.00 0.00 | 2.28 2.29", "O1 | -1.18 1.28 -1.81 | -0.03 -0.02 -0.12 | 0.00 0.00 | -1.38 -1.37", "Zr1 | -0.73 2.30 1.68 | -0.12 -0.04 0.04 | 0.46 0.00 | 2.41 2.19", "O2 | -1.65 -1.61 0.36 | 0.02 -0.04 0.02 | 0.00 0.00 | -1.39 -1.38", "Zr2 | 2.16 -0.56 1.63 | 0.01 0.01 0.00 | 0.00 0.00 | 2.73 2.73", "O3 | 1.55 0.55 -1.74 | -0.02 0.00 0.01 | 0.00 0.00 | -1.38 -1.39", "O4 | 0.88 -1.95 -2.28 | -0.02 0.02 0.01 | 0.00 0.00 | -1.40 -1.40", "O5 | -1.89 -1.58 -2.27 | -0.01 0.01 0.02 | 0.00 0.00 | -1.39 -1.39", "O6 | 1.08 -1.84 0.35 | 0.01 0.02 0.00 | 0.00 0.00 | -1.39 -1.39", "O7 | -2.26 1.04 0.67 | 0.19 -0.14 -0.22 | 0.04 0.00 | -1.39 -1.41", "O8 | 2.88 1.16 0.83 | 0.01 0.00 0.00 | 0.00 0.00 | -1.37 -1.37", "O9 | 1.51 0.48 3.40 | 0.03 -0.03 0.04 | 0.00 0.00 | -1.38 -1.38", "O10 | 1.00 3.18 0.28 | 0.03 0.02 -0.04 | 0.01 0.00 | -1.39 -1.39", "Zr3 | -3.19 -0.52 1.56 | 0.02 0.13 0.07 | 0.01 0.00 | 2.73 2.67", "O11 | -4.25 -1.88 0.29 | 0.01 0.04 0.01 | 0.00 0.00 | -1.39 -1.39", "Hf1 | -2.86 2.20 4.11 | 0.00 0.01 -0.08 | 0.10 0.00 | 2.71 2.48", "Zr4 | -3.20 4.50 1.58 | -0.01 -0.07 0.01 | 0.11 0.00 | 2.67 2.60", "O12 | -2.35 1.18 5.92 | 0.00 -0.01 0.01 | 0.00 0.00 | -1.37 -1.36"]}, "curves_in_HSE06": {"columns": "x | Q in u½Å | the cell's energy in eV above its own minimum, of F_O–Y_Hf(-1) | of F_O–Y_Hf(-2). Brackets mark a point that the curve leaves out, as one charge's electrons are changing their state there or before it, and a dash one that wasn't obtained.", "points": ["-1.68 | -5.80 | 2.748 | –", "-1.21 | -4.20 | 1.377 | –", "-0.84 | -2.90 | 0.633 | (1.161)", "-0.43 | -1.50 | 0.154 | (0.775)", "0.00 | 0.00 | 0.000 | (0.533)", "0.25 | 0.86 | 0.047 | 0.382", "0.50 | 1.73 | 0.190 | 0.206", "0.75 | 2.59 | 0.440 | 0.059", "1.00 | 3.46 | 0.818 | 0.000", "1.40 | 4.83 | 1.737 | 0.194", "1.68 | 5.81 | 2.698 | 0.628", "1.98 | 6.86 | 4.046 | 1.427", "2.28 | 7.90 | 5.776 | 2.633"]}, "host_crystal": {"primitive_cell_Å": ["0.0000 5.0511 0.0000", "-0.0077 0.0000 5.0781", "5.2654 0.0000 -0.0080"], "supercell_matrix": [[-2, 1, -1], [1, -2, -1], [-1, -2, 1]], "nearest_image_Å": 12.5, "means_over_directions_in_r²SCAN": {"optical_permittivity": 4.88, "static_permittivity": 23.6, "mean_longitudinal_optical_phonon_meV": 83}, "masses_of_one_band_and_valley_in_HSE06": {"electron": {"density_of_states": 1.8, "harmonic_mean": 1.8}, "hole": {"density_of_states": 2.5, "harmonic_mean": 1.7}}}, "notes_on_the_results": {"notes_with_values_in_HSE06_unless_they_name_another_method": ["F_O–Y_Hf(-1) is never the lowest charge (a negative U), by at least 0.01 eV: 0 and -2 are equal at 5.37 eV from the valence band's edge, though their lowest states and its own aren't all on one kind of site.", "At the other charge's structure F_O–Y_Hf(-2) has a lower electronic state than the one whose values are given: by 0.35 eV in HISS (net spin 2 μB) and 0.13 eV in r²SCAN (net spin 2 μB).", "In r²SCAN the level lies outside the gap, so one of the two charges would give up its carrier to a band.", "In r²SCAN the relaxation energy of F_O–Y_Hf(-2) is from a calculated point that the curves leave out, where the carrier has partly spread. The extended curve passes above it, at 0.91 eV, since the spreading lowers that point and the extension can overshoot."]}, "run_times": ["HSE06 relaxation and search for lower electronic states in our DFT code, 3 runs (144 atoms): 43 to 52 s each on one H100.", "HSE06 in our DFT code: both charges' relaxations, the points of both curves, and the searches for lower electronic states (144 atoms): 270 s on one H100.", "HSE06 relaxation of the perfect supercell, and band edges in the primitive cell, in our DFT code (144 atoms): 24 s on one H200.", "HSE06 electron–phonon couplings with the band edges in our DFT code (144 atoms): 66 s on one H100.", "DD-r²SCAN in our DFT code: both charges' relaxations, the points of both curves, and the searches for lower electronic states (144 atoms): 589 s on one H100.", "DD-r²SCAN relaxation of the perfect supercell, and band edges in the primitive cell, in our DFT code (144 atoms): 31 s on one H200.", "HISS in our DFT code: both charges' relaxations, the points of both curves, and the searches for lower electronic states (144 atoms): 494 s on one H100.", "HISS relaxation of the perfect supercell, and band edges in the primitive cell, in our DFT code (144 atoms): 34 s on one H200.", "r²SCAN in our DFT code: both charges' relaxations, the points of both curves, and the searches for lower electronic states (144 atoms): 1,512 s on 32 vCPUs (Intel Xeon 6975P-C).", "r²SCAN relaxation of the perfect supercell, and band edges in the primitive cell, in our DFT code (144 atoms): 30 s on 32 vCPUs (AMD EPYC)."]}